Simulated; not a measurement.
{"formula": "Ni3RuSi4", "space_group": "Pm", "property": "plasma frequency and Fermi velocity", "method": {"name": "r²SCAN", "program": "The DFT code and BoltzTraP2 26.3.1", "known_error": "In our tests on 28 metals, its plasma frequencies missed the measured ones by 13% in the median and were mostly too high, most of all in the magnets Fe and FeSn, at 1.7 and 2.6 times the measured."}, "notes": ["BoltzTraP2 interpolated the bands from 544 irreducible k-points. The sums over the Fermi surface are at 300 K, without spin–orbit coupling. The plasma frequency is Drude's, unscreened. All electrons are taken to have one mean free path λ, which isn't calculated. Correlations that make electrons heavier are left out."], "values": {"plasma_frequency_eV": 3.56, "rms_fermi_velocity_1e5_m_per_s": 5.46, "resistivity_times_mean_free_path_1e-16_ohm_m2": 22.2, "lowest_plasma_frequency_eV": 2.14, "highest_plasma_frequency_eV": 4.72, "resistivity_times_mean_free_path_along_best_axis_1e-16_ohm_m2": 12.3, "resistivity_times_mean_free_path_along_worst_axis_1e-16_ohm_m2": 52.7}, "structure": {"cell": {"a": 5.389, "b": 3.056, "c": 5.982, "beta": 89.87}, "sites": [["Ni", "1a", 0, 0, 0], ["Ni", "1a", 0.4945, 0, 0.1054], ["Ni", "1b", 0.5053, 0.5, 0.4893], ["Ru", "1b", 0.0048, 0.5, 0.6107], ["Si", "1a", 0.3228, 0, 0.7377], ["Si", "1a", 0.814, 0, 0.3542], ["Si", "1b", 0.1833, 0.5, 0.2323], ["Si", "1b", 0.6838, 0.5, 0.8737]], "relaxed_in": "r²SCAN", "starting_structure": "a calculated one, made by putting other elements into a structure from the Materials Project or the Crystallography Open Database and relaxing it with the learned potential PET-OMat"}, "ground_state": {"method": "r²SCAN", "program": "dft", "energy_above_hull_meV_per_atom": 7, "magnetic_order": "none"}, "notes_on_the_results": {"notes": ["The plasma frequency is 4.72 eV along a, 3.34 along b and 2.14 along c, with a root mean square of 3.56. On their own k-mesh, these sums have 0.20 states per eV and atom at the Fermi level.", "The resistivity times λ is 12.3 × 10⁻¹⁶ Ω m² along a, 28.4 along b and 52.7 along c, with a harmonic mean of 22.2."]}, "run_times": {"this_property": ["r²SCAN single point with band energies, 3 runs (8 atoms, 450 k-points): from 11 s (bands at 210 k-points) to 14 s (bands at 320 k-points) on 16 vCPUs (AMD EPYC), summing to 38 s.", "BoltzTraP2, band interpolation and Boltzmann transport, 2 runs (8 atoms, 3 bands): 5 s (210 irreducible k-points) and 6 s (544 irreducible k-points) on 4 vCPUs (AMD EPYC).", "Together these used 11 vCPU-minutes."]}}